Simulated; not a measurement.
{"material": "amorphous SiO₂/largely crystalline HfO₂ with an oxide layer of 75% In and 25% Sr", "family": "dipole layers between amorphous silica and largely crystalline hafnia", "design": {"dopant": "In", "codopant": "Sr", "share": 25}, "added_cations_1e14_per_cm2": {"In": 5.44, "Sr": 1.81}, "method": "Learned potentials made this structure. NEP89 quenched the two films, and PET-MAD relaxed them, and then, with every mass set to 25 u, melted the middle of the stack at 5000 K, held it at 3200 K for 4.5 ps, cooled it to 1400 K in 9 ps and then to 100 K, and relaxed it. r²SCAN at 500 eV (PAW, Γ point, dipole correction) then relaxed it for up to 12 steps, towards 0.12 eV/Å. Atoms tagged 0 stayed where the potentials put them, and those tagged 2 moved as one body. The undoped stacks' and crystalline oxides' values were calculated beforehand in the DFT code, with the same PAW files. A threshold shift is the vacuum step of a blank, which is the same stack with a layer of HfO₂, less this stack's.", "check_against_measurements": "This method missed its check: for six elements, differences between mean shifts were 0.32 V off, where 0.25 was allowed and predicting no change gives 0.44. That supports a large change's direction, and not its size. The other quantities are unchecked. No measured shift was compared for In. Measured with Sr alone, in other stacks: the most negative of five caps of unknown dose (Kirsch et al., Applied Physics Letters, 2008), whose shifts were 0.25 to 0.6 V in size (Sivasubramani et al., VLSI Symposium 2007).", "limits": "There is no silicon channel, gate metal or fixed charge, and the layer was put at the interface by hand. The potentials have no explicit long-range electrostatics. PET-MAD's energies favour large dipoles more than r²SCAN's do, so it probably exaggerates differences between layers. The slab's free faces can set its gap. The melt's height is fixed by an assumed volume for each oxide, which the added thickness mostly repeats.", "note": "This is one small glass. Its step scatters from glass to glass by 0.6 to 1.2 V, depending on the layer, so only the mean of many is a prediction. A state's shares are as the DFT code divides it among the atoms, and another division would give other shares.", "zero_of_the_shifts": "The blank only adds HfO₂ to HfO₂, which should shift nothing, yet its vacuum step lies 0.26 ± 0.05 V from that of the stack with no layer, for an unknown cause. So the zero of these shifts is unsure by about that much, and those from the blank were mostly more negative than the measured ones.", "threshold_shift_of_all_cells_V": {"mean": -0.549, "standard_error": 0.076, "cells": 127, "mean_from_the_stack_with_no_layer": -0.278}, "r2SCAN": {"vacuum_step_hafnia_less_silica_eV": -0.745, "slab_gap_eV": 3.102, "highest_filled_state_shares": {"O": 0.96, "Si": 0.0, "Hf": 0.04, "In": 0.0, "Sr": 0.0}, "lowest_empty_state_shares": {"O": 0.58, "Si": 0.03, "Hf": 0.05, "In": 0.34, "Sr": 0.01}, "threshold_shift_V": -0.139, "largest_force_left_eV_per_angstrom": 0.084, "dopants": {"In": {"effective_coordination_number": 4.6, "oxygen_bond_angstrom": 2.122, "share_of_its_oxygens_on_Si": 0.24, "share_of_its_oxygens_on_Hf": 0.76}, "Sr": {"effective_coordination_number": 6.68, "oxygen_bond_angstrom": 2.659, "share_of_its_oxygens_on_Si": 0.14, "share_of_its_oxygens_on_Hf": 0.79}}, "Si_O_Si_bridges": 45, "oxygens_on_one_Si": 6, "O_O_bonds": 0}, "structure_from_the_learned_potentials": {"cell_angstrom": [10.5, 10.5, 29.0], "elements": "O Si O O O O Si O O O Si O O Si O O Si Si Si O O Si O O O Si Si O Si O O O Si O O Si Si O O Si O Si O Si O O O O Si Si O O Si O O Si O O Si O O O O O O O Si O O O Si O O O Hf O O O O O Hf O O Hf O O Hf O O O Hf O O O Hf O O O Hf O Hf O O O O O O O O O O O Hf O O Hf Hf Hf O O Hf O O Hf Hf Hf Hf Hf Hf Hf O O O Hf Hf Hf O O O O O O Hf O In O Sr In O O O In In O O O O O O Sr In O In", "tags": "0100100010110011011101001011001101001001100010000001001000010111011011111122122211121122122121122121112221121222221121222221212221111111211112121111111111111111111", "positions_angstrom": [[7.891, 5.193, 6.366], [9.369, 1.806, 10.393], [6.822, 0.282, 8.096], [1.609, 0.13, 8.046], [1.74, 2.105, 10.27], [0.536, 1.276, 5.925], [8.693, 3.921, 7.03], [8.406, 7.182, 8.067], [0.92, 8.933, 11.742], [0.491, 7.145, 7.96], [8.867, 4.662, 10.135], [7.832, 1.755, 9.908], [2.058, 3.404, 5.416], [9.74, 7.282, 9.006], [9.67, 6.104, 10.164], [6.658, 7.086, 11.741], [4.563, 2.6, 8.305], [2.4, 8.148, 11.523], [6.076, 5.689, 11.186], [6.557, 3.506, 14.699], [5.439, 8.671, 7.799], [9.956, 9.403, 11.18], [3.94, 5.146, 5.277], [1.858, 6.798, 5.687], [4.889, 5.918, 10.069], [4.308, 0.776, 5.976], [5.781, 4.906, 14.214], [7.968, 3.339, 18.955], [6.03, 9.64, 8.95], [7.02, 7.79, 5.893], [6.12, 9.581, 12.222], [2.674, 3.839, 12.077], [7.302, 1.797, 8.362], [9.878, 8.748, 9.697], [4.41, 7.724, 5.532], [0.564, 7.515, 6.363], [7.162, 8.58, 11.495], [9.622, 7.086, 5.735], [4.414, 2.258, 5.227], [2.72, 3.451, 10.517], [9.771, 0.531, 11.344], [1.221, 1.483, 8.849], [6.127, 2.892, 8.402], [3.434, 6.524, 6.013], [5.627, 4.939, 12.578], [3.928, 3.719, 7.35], [5.436, 10.142, 5.619], [4.317, 1.161, 7.568], [8.194, 6.815, 6.487], [3.628, 3.622, 5.761], [8.135, 2.38, 7.078], [2.399, 7.108, 12.741], [0.884, 2.815, 6.345], [3.536, 6.479, 7.623], [10.123, 1.425, 9.016], [1.424, 10.497, 6.424], [8.848, 4.271, 8.591], [2.868, 0.084, 5.688], [5.616, 8.594, 6.182], [9.572, 3.371, 10.91], [0.703, 9.109, 6.106], [8.697, 8.776, 12.025], [2.508, 4.859, 9.648], [4.938, 10.29, 9.958], [10.112, 3.799, 6.257], [4.063, 2.811, 9.828], [3.42, 6.169, 9.278], [1.507, 2.741, 7.862], [3.456, 9.341, 11.863], [7.089, 8.866, 9.901], [4.766, 10.265, 11.585], [2.731, 7.468, 10.068], [8.046, 7.33, 18.653], [6.375, 5.597, 20.037], [10.085, 0.565, 22.243], [8.337, 9.949, 21.956], [10.061, 5.836, 20.177], [6.585, 9.627, 23.768], [8.336, 7.225, 21.764], [8.332, 1.976, 21.757], [9.764, 8.366, 17.987], [5.284, 6.706, 17.761], [1.501, 1.22, 17.899], [4.834, 8.479, 23.345], [10.192, 1.265, 20.009], [0.365, 6.549, 17.843], [1.333, 8.481, 23.349], [1.333, 4.702, 21.959], [3.613, 8.975, 15.832], [4.834, 9.95, 21.954], [8.334, 3.226, 23.343], [8.674, 9.986, 18.379], [8.335, 4.7, 21.957], [6.572, 0.338, 15.049], [8.356, 1.283, 19.237], [3.085, 1.934, 23.713], [3.089, 7.185, 23.721], [6.442, 8.997, 16.902], [6.584, 5.814, 22.248], [2.867, 0.69, 20.109], [0.839, 4.825, 16.813], [0.901, 3.894, 18.629], [4.832, 4.702, 21.958], [6.581, 7.186, 23.716], [6.583, 1.934, 23.711], [0.861, 9.249, 17.032], [3.056, 5.153, 17.436], [4.83, 7.226, 21.761], [1.776, 3.288, 15.766], [4.832, 1.976, 21.757], [10.08, 1.933, 23.716], [1.334, 9.951, 21.956], [3.084, 0.565, 22.242], [1.331, 7.228, 21.767], [8.589, 1.632, 17.141], [8.26, 5.399, 19.359], [8.336, 8.478, 23.347], [2.082, 9.751, 18.513], [3.083, 9.627, 23.769], [1.33, 1.978, 21.759], [4.833, 3.226, 23.343], [10.086, 9.625, 23.772], [10.081, 7.183, 23.725], [1.469, 2.301, 19.598], [10.084, 5.816, 22.251], [1.391, 6.766, 19.634], [1.332, 3.229, 23.345], [6.586, 0.563, 22.241], [3.083, 5.817, 22.25], [4.597, 5.018, 18.91], [5.558, 4.011, 17.351], [3.744, 3.072, 19.177], [1.716, 6.174, 15.319], [7.079, 7.073, 16.657], [4.803, 1.353, 19.395], [7.499, 3.365, 16.907], [6.583, 4.375, 23.771], [6.588, 0.58, 20.122], [7.919, 5.295, 17.321], [0.625, 8.694, 19.561], [8.839, 8.11, 16.126], [10.083, 4.374, 23.773], [5.022, 10.366, 16.444], [3.082, 4.375, 23.773], [3.785, 3.349, 16.356], [4.218, 4.706, 14.692], [5.938, 8.41, 19.562], [8.292, 10.239, 16.032], [3.093, 5.756, 20.136], [4.163, 1.51, 15.476], [7.34, 4.854, 10.622], [5.591, 1.749, 13.939], [3.43, 7.084, 16.649], [10.087, 0.296, 15.093], [4.202, 10.172, 18.343], [4.657, 1.212, 12.261], [2.81, 7.854, 18.55], [9.681, 3.788, 16.259], [6.44, 6.181, 14.947], [1.147, 8.805, 14.69], [2.495, 5.228, 13.568], [5.908, 1.467, 17.709], [0.221, 1.857, 16.236]]}, "structure_after_r2SCAN": {"cell_angstrom": [10.5, 10.5, 29.0], "elements": "O Si O O O O Si O O O Si O O Si O O Si Si Si O O Si O O O Si Si O Si O O O Si O O Si Si O O Si O Si O Si O O O O Si Si O O Si O O Si O O Si O O O O O O O Si O O O Si O O O Hf O O O O O Hf O O Hf O O Hf O O O Hf O O O Hf O O O Hf O Hf O O O O O O O O O O O Hf O O Hf Hf Hf O O Hf O O Hf Hf Hf Hf Hf Hf Hf O O O Hf Hf Hf O O O O O O Hf O In O Sr In O O O In In O O O O O O Sr In O In", "tags": "0100100010110011011101001011001101001001100010000001001000010111011011111122122211121122122121122121112221121222221121222221212221111111211112121111111111111111111", "positions_angstrom": [[7.891, 5.193, 6.366], [9.358, 1.799, 10.395], [6.822, 0.282, 8.096], [1.609, 0.13, 8.046], [1.76, 2.045, 10.259], [0.536, 1.276, 5.925], [8.693, 3.921, 7.03], [8.406, 7.182, 8.067], [0.844, 8.858, 11.721], [0.491, 7.145, 7.96], [8.866, 4.667, 10.13], [7.822, 1.758, 9.909], [2.058, 3.404, 5.416], [9.74, 7.282, 9.006], [9.686, 6.101, 10.161], [6.569, 7.054, 11.731], [4.563, 2.6, 8.305], [2.321, 8.06, 11.471], [6.027, 5.661, 11.117], [6.404, 3.324, 14.477], [5.439, 8.671, 7.799], [9.89, 9.381, 11.18], [3.94, 5.146, 5.277], [1.858, 6.798, 5.687], [4.875, 5.916, 9.981], [4.308, 0.776, 5.976], [5.6, 4.716, 14.025], [7.735, 3.038, 18.679], [6.03, 9.64, 8.95], [7.02, 7.79, 5.893], [6.021, 9.557, 12.167], [2.588, 3.728, 12.027], [7.302, 1.797, 8.362], [9.83, 8.752, 9.684], [4.41, 7.724, 5.532], [0.564, 7.515, 6.363], [7.086, 8.548, 11.491], [9.622, 7.086, 5.735], [4.414, 2.258, 5.227], [2.71, 3.403, 10.478], [9.729, 0.509, 11.337], [1.221, 1.483, 8.849], [6.127, 2.892, 8.402], [3.434, 6.524, 6.013], [5.487, 4.811, 12.395], [3.928, 3.719, 7.35], [5.436, 10.142, 5.619], [4.317, 1.161, 7.568], [8.194, 6.815, 6.487], [3.628, 3.622, 5.761], [8.135, 2.38, 7.078], [2.311, 6.994, 12.655], [0.884, 2.815, 6.345], [3.536, 6.479, 7.623], [10.12, 1.434, 9.02], [1.424, 10.497, 6.424], [8.848, 4.271, 8.591], [2.868, 0.084, 5.688], [5.616, 8.594, 6.182], [9.554, 3.368, 10.912], [0.703, 9.109, 6.106], [8.624, 8.748, 12.014], [2.498, 4.814, 9.619], [4.864, 10.227, 9.889], [10.112, 3.799, 6.257], [4.069, 2.794, 9.818], [3.389, 6.139, 9.248], [1.507, 2.741, 7.862], [3.381, 9.24, 11.795], [7.071, 8.856, 9.901], [4.652, 10.193, 11.501], [2.654, 7.416, 10.007], [7.79, 7.036, 18.403], [6.119, 5.247, 19.739], [9.826, 0.18, 21.928], [8.078, 9.564, 21.642], [9.827, 5.482, 19.872], [6.326, 9.242, 23.453], [8.077, 6.84, 21.449], [8.073, 1.591, 21.442], [9.511, 8.082, 17.741], [5.046, 6.418, 17.495], [1.314, 0.938, 17.573], [4.575, 8.094, 23.03], [9.946, 0.932, 19.673], [0.092, 6.253, 17.559], [1.074, 8.096, 23.034], [1.074, 4.318, 21.644], [3.35, 8.72, 15.59], [4.575, 9.565, 21.639], [8.074, 2.842, 23.028], [8.394, 9.693, 18.089], [8.076, 4.315, 21.642], [6.378, 0.122, 14.837], [8.088, 0.982, 18.956], [2.826, 1.549, 23.398], [2.83, 6.8, 23.406], [6.189, 8.717, 16.615], [6.325, 5.429, 21.933], [2.592, 0.358, 19.802], [0.56, 4.548, 16.524], [0.637, 3.563, 18.296], [4.573, 4.317, 21.643], [6.322, 6.801, 23.401], [6.324, 1.55, 23.396], [0.58, 8.981, 16.785], [2.796, 4.881, 17.177], [4.571, 6.842, 21.446], [1.54, 3.055, 15.443], [4.573, 1.591, 21.442], [9.821, 1.548, 23.401], [1.074, 9.566, 21.641], [2.824, 0.18, 21.927], [1.072, 6.844, 21.452], [8.39, 1.358, 16.867], [8.015, 5.088, 19.08], [8.076, 8.094, 23.032], [1.835, 9.445, 18.243], [2.824, 9.242, 23.454], [1.071, 1.593, 21.444], [4.574, 2.842, 23.028], [9.827, 9.24, 23.457], [9.822, 6.798, 23.41], [1.209, 1.978, 19.291], [9.824, 5.432, 21.936], [1.144, 6.438, 19.336], [1.073, 2.844, 23.03], [6.327, 0.178, 21.926], [2.824, 5.432, 21.935], [4.361, 4.702, 18.629], [5.334, 3.714, 17.088], [3.49, 2.749, 18.853], [1.445, 5.979, 15.117], [6.858, 6.813, 16.43], [4.551, 1.029, 19.112], [7.296, 3.087, 16.633], [6.324, 3.99, 23.456], [6.327, 0.225, 19.828], [7.703, 5.01, 17.046], [0.378, 8.376, 19.289], [8.603, 7.839, 15.874], [9.824, 3.989, 23.458], [4.791, 10.088, 16.183], [2.823, 3.99, 23.458], [3.52, 3.072, 16.136], [4.055, 4.524, 14.529], [5.657, 8.095, 19.304], [8.093, 9.967, 15.771], [2.832, 5.408, 19.834], [3.955, 1.263, 15.238], [7.339, 4.877, 10.587], [5.439, 1.579, 13.787], [3.208, 6.814, 16.398], [9.866, 0.04, 14.786], [3.962, 9.86, 18.061], [4.486, 1.157, 12.103], [2.571, 7.56, 18.291], [9.429, 3.504, 15.923], [6.275, 5.996, 14.695], [0.932, 8.566, 14.48], [2.314, 5.085, 13.463], [5.686, 1.16, 17.468], [0.004, 1.591, 15.936]]}, "run_times": ["melt and quench of 2 cells with the learned potential PET-MAD, 64 runs (163 atoms): 2,027 to 4,912 s each on 4 vCPUs (AMD EPYC, Intel Xeon).", "r²SCAN relaxation, 127 runs (163 atoms): 136 to 1,043 s each on 16 vCPUs (AMD EPYC, Intel Xeon).", "HSE06 single point, 4 runs (163 atoms): 420 to 833 s each on 16 vCPUs (AMD EPYC, Intel Xeon)."]}